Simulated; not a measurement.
{"formula": "Li4ZrTiO6", "space_group": "C2", "property": "relaxed structure and formation energy", "method": {"name": "r²SCAN", "program": "dft", "known_error": "On oxides and halides in our tests, it missed measured formation enthalpies by 0.07 eV per atom and volumes by 1% on average. Its competing phases and elements may have used any of our builds. Put on one zero, their energies agreed within 0.13 meV per atom in nine of ten, but about one magnetic run in fifty ended in another state."}, "notes": ["A learned potential took the relaxation's first steps, and DFT finished it. No distortion of lower symmetry was looked for, except any that an order of spins or orbitals brings, so the crystal may be unstable against one.", "The hull is built from a list of measured and predicted phases of these elements, in the same method. Most of those were relaxed by a learned potential and then loosely by DFT, which in a few left the potential's cell as it was.", "In our tests the cohesive energies of 22 transition metals missed by 0.4 eV per atom on average, and a compound carries its elements' errors in proportion.", "A label such as Li1 counts that element's sites, in the structure's order.", "Our list of phases has no other structure of this formula, so none was compared.", "In a wide-gap oxide of Ti, V, Nb, Ta, Mo or W, the gap in r²SCAN is typically 0 to 15% below the measured edge of absorption, by our tests."], "values": {"formation_energy_eV_per_atom": -2.892, "energy_above_hull_meV_per_atom": 22, "cohesive_energy_eV_per_atom": 5.7, "band_gap_eV": 3.85, "gap_is_direct": false, "least_direct_gap_eV": 3.92, "density_g_per_cm3": 3.8, "volume_Å3_per_atom": 9.57, "magnetic_order": "none", "dimensions_of_bonding": 3, "is_polar": true, "nearest_neighbours_Å": {"Ti–O": 1.94, "Li–O": 2.04, "Zr–O": 2.08}, "neighbours": {"Li1, Li2 and Li4": "6 O at 2.08 to 2.27 Å [LiO₆ octahedron, angles 80 to 103°]", "Li3": "6 O (2 at 2.04, 2 at 2.07 and 2 at 2.46 Å) [LiO₆ octahedron, uneven bonds, angles 81 to 99°]", "Zr": "6 O (2 at 2.08 and 4 at 2.09 Å) [ZrO₆ octahedron, angles 80 to 94°]", "Ti": "6 O (2 at 1.94, 2 at 1.97 and 2 at 2.01 Å) [TiO₆ octahedron, angles 86 to 92°]", "O1, O2 and O3": "1 Ti at 1.94 to 2.01 Å, 4 Li at 2.04 to 2.46 Å and 1 Zr at 2.08 to 2.09 Å"}, "shortest_distances_of_other_pairs_Å": {"Li–Li": 2.83, "Li–Ti": 2.89, "Li–Zr": 2.99, "Zr–Ti": 3.01}, "lowest_mixture_of_other_formulas": [{"formula": "Li2TiO3", "space_group": "C2/c", "share_of_atoms": 0.5, "formation_energy_eV_per_atom": -2.871, "structure_is_from": "the Materials Project"}, {"formula": "Li2ZrO3", "space_group": "C2/c", "share_of_atoms": 0.5, "formation_energy_eV_per_atom": -2.957, "structure_is_from": "the Materials Project"}], "energy_above_that_mixture_meV_per_atom": 22}, "structure": {"cell": {"a": 5.229, "b": 9.084, "c": 5.127, "beta": 109.44}, "sites": [["Li", "2a", 0, 0, 0], ["Li", "2a", 0, 0.3149, 0], ["Li", "2a", 0, 0.6879, 0], ["Li", "2b", 0, 0.1654, 0.5], ["Zr", "2b", 0, 0.4992, 0.5], ["Ti", "2b", 0, 0.834, 0.5], ["O", "4c", 0.2226, 0.6719, 0.7354], ["O", "4c", 0.2364, 0.837, 0.2709], ["O", "4c", 0.2385, 0.982, 0.7298]], "relaxed_in": "r²SCAN", "before_relaxation": {"source": "a calculated one from the Open Quantum Materials Database", "space_group": "C2", "cell": {"a": 5.233, "b": 9.048, "c": 5.145, "beta": 109.85}, "sites": [["Li", "2a", 0, 0, 0], ["Li", "2a", 0, 0.3144, 0], ["Li", "2a", 0, 0.6788, 0], ["Li", "2b", 0, 0.1632, 0.5], ["Zr", "2b", 0, 0.497, 0.5], ["Ti", "2b", 0, 0.8321, 0.5], ["O", "4c", 0.2285, 0.6702, 0.7385], ["O", "4c", 0.2353, 0.8334, 0.2691], ["O", "4c", 0.2408, 0.9828, 0.7349]]}}, "notes_on_the_results": {"notes": ["Through their 6 O, Li1 to Li3 each share edges with 8 Li, 2 Zr and 2 Ti, and corners with 2 Li (Li–O–Li 172 to 173°), 2 Zr and 2 Ti. Through its 6 O, Li4 shares edges with 6 Li, 3 Zr and 3 Ti, and corners with 6 Li (Li–O–Li 172 to 173°). Through its 6 O, Zr shares edges with 9 Li and 3 Ti, and corners with 6 Li. Through its 6 O, Ti shares edges with 9 Li and 3 Zr, and corners with 6 Li.", "The formation energy is relative to bcc Li, ω-Zr (lower in r²SCAN than its usual form), ω-Ti (lower in r²SCAN than its usual form) and O₂ molecules.", "No moments survive from a start with parallel spins.", "The band gap is indirect, from a point near k = (0.24, 0.19, −0.07) to the zone-boundary point k = (0, 1, 0). The least direct gap lies at the zone-boundary point k = (0, 1, 0). Here k is in the reciprocal axes of the conventional cell."]}, "run_times": {"relaxation_and_ground_state": ["The learned potential PET-MAD, first guess at the structure, which DFT may not use (12 atoms): 10 s on 4 vCPUs (AMD EPYC).", "r²SCAN single point, 2 runs (12 atoms): 19 s (100 k-points, spin-polarised) and 27 s (336 k-points) on 4 vCPUs (Intel Xeon).", "r²SCAN relaxation (12 atoms, 100 k-points, 5 steps): 30 s on 4 vCPUs (Intel Xeon).", "r²SCAN single point with band energies (12 atoms, 100 k-points, bands at 151 k-points): 13 s on 16 vCPUs (Intel Xeon).", "r²SCAN single point with band energies, 2 runs (12 atoms, 100 k-points): 9 s (bands at 17 k-points) and 20 s (bands at 32 k-points) on 4 vCPUs (Intel Xeon).", "Together these used 11 vCPU-minutes."]}}